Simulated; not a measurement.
{"formula": "Sn2NbCl8", "space_group": "C2/m", "property": "magnetic ground state among collinear orders", "method": {"name": "r²SCAN+rVV10", "program": "dft", "known_error": "On insulators without a U in our tests, it told rightly whether a magnet has a net moment or is an antiferromagnet in 124 of 135, missed measured ordered moments by 0.4 μB on average, and gave an order to 9 of 22 that really have none. Its competing phases and elements may have used any of our builds. Put on one zero, their energies agreed within 0.13 meV per atom in nine of ten, but about one magnetic run in fifty ended in another state."}, "notes": ["The moments are spins alone, and a site's is that within a sphere whose radius is about 0.4 of its atom's shortest bond. That holds only a third to three quarters of a 4d or 5d ion's spin.", "The values with spin–orbit coupling rest on a further run, with no atom moved and the spins started along c. All the others leave it out.", "Without a U, the gap in r²SCAN+rVV10 of a compound with moments on an open d shell can be several times too narrow."], "caution": "Some of these results are doubtful; see the notes after them.", "structure": {"cell": {"a": 12.043, "b": 8.914, "c": 6.07, "beta": 109.89}, "sites": [["Sn", "4i", 0.3578, 0, 0.7126], ["Nb", "2a", 0, 0, 0], ["Cl", "4i", 0.1141, 0, 0.7541], ["Cl", "4i", 0.4083, 0, 0.1707], ["Cl", "8j", 0.134, 0.1869, 0.2505]], "relaxed_in": "r²SCAN+rVV10", "starting_structure": "a calculated one from the Alexandria database"}, "values": {"magnetic_order": "antiferromagnetic", "kind_of_order_is_decided_in_this_method": true, "net_moment_μB_per_formula_unit": 0.0, "site_moments_μB": {"Nb": [0.59, -0.59]}, "with_spin_orbit": {"sizes_of_spin_moments_μB": {"Nb": 0.58}}, "without_it_on_the_same_k_points": {"sizes_of_spin_moments_μB": {"Nb": 0.59}}, "list_of_orders": [{"order": "the ground state's order (spins opposed in none of the Nb–Nb pairs at 6.07 Å and half at 7.49 Å)", "energy_meV_per_magnetic_atom": -8.1}, {"order": "spins opposed in all of the Nb–Nb pairs at 6.07 Å and half at 7.49 Å", "energy_meV_per_magnetic_atom": -8.0}, {"order": "spins opposed in all of the Nb–Nb pairs at 6.07 Å and none at 7.49 Å", "energy_meV_per_magnetic_atom": -4.1}, {"order": "spins opposed in none of the Nb–Nb pairs at 6.07 Å and all at 7.49 Å", "energy_meV_per_magnetic_atom": -3.9}, {"order": "parallel spins", "energy_meV_per_magnetic_atom": 0}]}, "ground_state": {"method": "r²SCAN+rVV10", "program": "dft", "energy_above_hull_meV_per_atom": 44}, "notes_on_the_results": {"notes": ["By their coarse meshes of k-points, the list's energies can be several meV off.", "Spins are parallel out to 6.07 Å, and opposed in half of the Nb–Nb pairs at 7.49 Å and in half at 8.25 Å. The spins form alternating (110) layers, 7.0 Å apart. With its spins parallel, the net moment is 1.00 μB per formula unit, which counts the spin outside the spheres too.", "This is the lowest state found from 11 collinear starts. The list's distances and energies, per Nb, are from rougher runs with fewer k-points, on the structure relaxed from parallel spins. With the two compared states relaxed and with the full k-points, this state lies 8.1 meV per Nb below parallel spins. The list leaves out further states, from +0.9 up."]}}